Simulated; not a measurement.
{"film": "amorphous In–Ga–Zn oxide (In:Ga:Zn = 1:3:2)", "defect": "one added H", "method": "Plane-wave PAW DFT in VASP 6.6.1, with the potentials In_d, Ga_d_GW, Zn, O and H, at 450 eV, in a periodic amorphous cell of about 72 metal atoms, made self-consistent at the one k-point (¼, ¼, ¼). Each run begins with a rough one in PBEsol, which in a charged cell gives a BRMIX warning, as it starts from neutral atoms. Every run is a single point at a structure that r²SCAN relaxed in our DFT code, in a cell that a learned potential had quenched. A defect's structure is a minimum from a search about one site. It needn't be the lowest there, nor its charge the stable one. The cell has one defect for about 100 O, and a uniform background cancels any charge. Its O are matched to the perfect film's by the least movement, which also names any vacant site, and a distance from the defect is from the nearest of that site and its H. r²SCAN and LAK are meta-GGAs, and HSE06 is a screened hybrid. A shift is a core electron's binding energy, as XPS sees it, less its element's mean in the perfect cell. An initial-state shift has no hole, and is that of the depth of r²SCAN's 1s level, for the metals too. A shift with the hole comes from the cost in total energy of taking an electron from one atom's O 1s, In 3d, Ga 2p or Zn 2p shell and out of the cell, while the valence electrons relax, without spin, and the atoms and the other core electrons are held. That cost less the 1s level's depth is set against its mean over eight O, or two atoms of that metal, drawn at random from the perfect cell, and the difference is added to the initial-state shift. A defect's cell is aligned with the perfect one on the levels of the half of the atoms that lie furthest from the defect. The atoms described are any hydroxyl's O, the nearest metal to any H on metal and, where electrons are trapped, the nearby metal or pair of metals whose spheres gain most s electrons in r²SCAN. Beside an H, those must also match the metals that hold the electrons in our DFT code. If that leaves no O or no metal, the most changed one is added, which is that within 4 Å whose 1s level the defect moves most, up or down. In, Ga and Zn count as bonded to O within 2.65, 2.35 and 2.5 Å, and to H within 2.45, 2.2 and 2.25, and H to O within 1.3.", "film's_making": "The film is modelled by 8 cubic, periodic and stoichiometric cells of 168 atoms, with no surface and no hydrogen of their own. A learned potential cooled each from a melt, at 10 K/ps from 1,900 to 700 K, at no pressure. r²SCAN relaxed the cells to zero pressure, though a cube keeps a shear stress of about 1 GPa, and aged them: it put a vacancy (neutral, and +2) or a proton at each O, or a hydride beside each metal atom, relaxed, undid that and relaxed again, and kept any form that was over 0.04 eV lower with no O–O or metal–metal bond. A wider search can still find lower ones. A sputtered or ALD film isn't made so, and its structure may differ.", "known_errors": "An initial-state shift can have the wrong sign beside a defect: in our first 450 or so defects, r²SCAN's hole added 0.4 to 1.0 eV at a hydroxyl, and took 0.3 to 1.0 eV from a metal with trapped electrons, 0.2 ± 0.1 from a hydride's metal and 0.1 ± 0.2 from an O beside a vacancy. Beside a charged defect that was alone, with no free carriers, the shifts would be roughly 0.2 eV higher for each positive charge and lower for each negative one, which can be 100% of them, and that isn't added. The few drawn atoms leave the zero of the shifts with a hole unsure by about 0.04 eV, or 8% of a shift of 0.5 eV. In five defects' cells, a cutoff of 600 eV or four k-points moved r²SCAN's shifts by at most 0.01 eV, or 2% of their mean size. Between gases, such shifts were within about 5% of those of PySCF with all electrons, though each metal had only two or three gases. No larger cell was tried, and no second code has repeated a film.", "lab_check": "Against hydroxyls' measured O 1s shifts in eight crystalline hydroxides and oxyhydroxides, r²SCAN's were 14% (0.16 eV) off on average, mostly too small, which passes our bar of 25%. LAK's and HSE06's were 12% off. In amorphous InGaZnO₄, ZnGa₂O₄ and ZnAl₂O₄, seven separations of O 1s from a metal's line, less the same in that metal's own oxide, were 92% (0.23 eV) off in r²SCAN, which misses that bar, though the sources themselves scatter by 0.1 to 0.3 eV. The shifts of metal–metal bonds in GaSe and InSe had the right sign and were 33% too small, but are too few for a test. No shift at a vacancy or a hydride was checked.", "series": "XPS shifts: added H atoms in amorphous In–Ga–Zn oxide (In:Ga:Zn = 1:3:2)", "cell": {"name": "cell 4, site 130", "atoms_with_no_defect": "In12 Ga36 Zn24 O96", "side_Å": 12.92, "film's_density_g/cm³": 5.48}, "charge": "−1", "hydrogen_is": "H on metal", "atoms_within_4_Å_of_the_defect_or_described_below,_by_their_numbers_in_this_cell,_xyz_in_Å": "H 168: 0.00 0.00 0.00; Zn 70: 1.19 0.96 0.91; In 3: 0.28 0.18 -1.88; O 130: 1.70 -0.88 1.54; O 131: 1.48 1.78 -1.14; O 158: -1.04 -1.46 -1.96; O 100: -0.40 2.02 1.69; Ga 40: 1.89 -1.91 0.00; O 155: -1.94 1.09 -1.73; O 85: 2.07 -1.20 -1.70; O 110: 0.39 -2.95 0.34; In 9: -0.02 -2.20 2.33; Ga 45: -2.63 -0.62 -1.73; Zn 68: -1.62 0.89 2.75; Zn 60: -1.93 2.76 0.61; O 105: -1.07 -0.78 3.41; O 72: -3.15 1.47 1.44; O 136: 2.28 2.02 2.24; O 115: -3.82 -1.09 -0.39", "about_this_form": ["This form came from a search for H on metal, which usually isn't the lowest at this charge: in r²SCAN a hydroxyl beside a metal–metal bond is often lower."], "atoms": [{"line": "O 1s of atom 158", "is": "the most changed O within 4 Å", "neighbours_(and_how_many_O_each_metal_has)": "Ga at 1.82 Å (4 O), Zn at 1.89 Å (4 O), In at 2.10 Å (5 O)", "from_the_defect_Å": 2.66, "in_the_perfect_film": "Ga at 1.84 Å (4 O), Zn at 1.94 Å (4 O), In at 2.07 Å (5 O)", "moved_from_there_Å": 0.21, "initial-state_shift_in_r²SCAN_eV": -0.73, "of_which_the_change_from_the_perfect_film_eV": -0.54, "shift_with_the_hole_eV": {"r²SCAN": -0.76, "LAK": -0.79, "HSE06": -0.8}}, {"line": "Zn 2p of atom 70", "is": "the nearest metal to an H on metal", "neighbours": "O at 2.01, 2.02, 2.06 and 2.23 Å; H at 1.78 Å; nearest metal In at 2.97 Å", "from_the_defect_Å": 1.78, "in_the_perfect_film": "O at 1.90, 1.97, 2.02 and 2.07 Å; nearest metal In at 2.89 Å", "moved_from_there_Å": 0.22, "initial-state_shift_in_r²SCAN_eV": -0.05, "of_which_the_change_from_the_perfect_film_eV": 0.32, "shift_with_the_hole_eV": {"r²SCAN": -0.38, "LAK": -0.42, "HSE06": -0.42}}], "other_atoms_within_4_Å": {"columns": "the atom (and its neighbours), its distance from the defect in Å, its initial-state shift in r²SCAN, and the change in that from the perfect film, in eV", "rows": ["In 3 (5 O and 1 H, was 5 O) 1.91 -0.13 -0.42", "O 130 (InGa2Zn, was InGaZn) 2.45 -0.41 0.08", "O 131 (InGaZn2) 2.58 -0.33 -0.40", "O 100 (InZn3) 2.67 -0.28 -0.01", "Ga 40 (4 O) 2.69 0.17 0.09", "O 155 (InGa2) 2.82 -0.01 -0.25", "O 85 (InGa2) 2.94 0.31 -0.12", "O 110 (InGa2) 2.99 -0.05 0.24", "In 9 (6 O) 3.20 0.08 0.23", "Ga 45 (4 O) 3.21 -0.08 -0.21", "Zn 68 (4 O) 3.31 -0.13 0.06", "Zn 60 (4 O) 3.42 -0.20 -0.01", "O 105 (InGaZn) 3.66 -0.35 0.16", "O 72 (InGaZn2) 3.76 -0.17 0.04", "O 136 (In3Zn) 3.78 -0.69 -0.04", "O 115 (Ga2Zn) 3.99 0.23 -0.04"]}, "initial-state_shifts_in_r²SCAN_of_the_cell's_96_O": {"mean_change_from_the_perfect_film_of_the_11_within_4_Å_eV": -0.08, "greatest_eV": {"here": 1.02, "at_the_same_sites_in_the_perfect_film": 0.98}, "number_over_+0.8_eV": {"here": 1, "at_the_same_sites_in_the_perfect_film": 1}}, "rough_addition_to_the_shifts_beside_the_defect_if_it_were_alone,_with_no_background_or_free_carriers,_as_a_point_charge_in_the_film's_calculated_static_permittivity_eV": -0.23, "mean_seconds_for_one_hole_on_16_vCPUs,_with_the_last_two_starting_from_r²SCAN's_orbitals": {"the start in PBEsol": 242, "r²SCAN": 446, "LAK": 363, "HSE06": 2598}, "run_times": ["r²SCAN ground state, with core levels and field gradients, in VASP, 2 runs (168 to 169 atoms): 619 to 820 s each on 16 vCPUs (Intel Xeon).", "single points with a core hole in r²SCAN, then LAK, then HSE06, in VASP, 2 runs (169 atoms): 3,638 to 3,666 s each on 16 vCPUs (AMD EPYC, Intel Xeon).", "LAK ground state, with core levels and field gradients, in VASP (169 atoms): 799 s on 16 vCPUs (AMD EPYC).", "HSE06 ground state, with core levels and field gradients, in VASP (169 atoms): 3,398 s on 16 vCPUs (AMD EPYC)."]}